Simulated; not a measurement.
{"formula": "TlBa2LaO5", "space_group": "Cmc2_1", "property": "relaxed structure and formation energy", "method": {"name": "r²SCAN", "program": "dft", "known_error": "On oxides and halides in our tests, it missed measured formation enthalpies by 0.07 eV per atom and volumes by 1% on average. Its competing phases and elements may have used any of our builds. Put on one zero, their energies agreed within 0.13 meV per atom in nine of ten, but about one magnetic run in fifty ended in another state."}, "notes": ["A learned potential took the relaxation's first steps, and DFT finished it. No distortion of lower symmetry was looked for, except any that an order of spins or orbitals brings, so the crystal may be unstable against one.", "The values with spin–orbit coupling rest on a further run, with no atom moved. All the others leave it out.", "The hull is built from a list of measured and predicted phases of these elements, in the same method. Most of those were relaxed by a learned potential and then loosely by DFT, which in a few left the potential's cell as it was.", "Without spin–orbit coupling, which lowers free atoms of Tl, Pb, Bi and Po, the cohesive energy is too high.", "A label such as Ba1 counts that element's sites, in the structure's order.", "Our list of phases has no other structure of this formula, so none was compared.", "The gap in r²SCAN is typically 20 to 30% too narrow, by our tests."], "structure": {"cell": {"a": 3.709, "b": 15.214, "c": 11.455}, "sites": [["Tl", "4a", 0, 0.0184, 0], ["Ba", "4a", 0, 0.3653, 0.1784], ["Ba", "4a", 0, 0.3892, 0.7684], ["La", "4a", 0, 0.2826, 0.4604], ["O", "4a", 0, 0.0058, 0.6836], ["O", "4a", 0, 0.1278, 0.4639], ["O", "4a", 0, 0.1868, 0.0908], ["O", "4a", 0, 0.2181, 0.8212], ["O", "4a", 0, 0.4465, 0.4093]], "relaxed_in": "r²SCAN", "before_relaxation": {"source": "a calculated one from the Alexandria database", "space_group": "Cmc2_1", "cell": {"a": 3.732, "b": 15.418, "c": 11.658}, "sites": [["Tl", "4a", 0, 0.0146, 0], ["Ba", "4a", 0, 0.3655, 0.1848], ["Ba", "4a", 0, 0.3858, 0.7687], ["La", "4a", 0, 0.2824, 0.4653], ["O", "4a", 0, 0.0036, 0.6836], ["O", "4a", 0, 0.1294, 0.4621], ["O", "4a", 0, 0.1954, 0.096], ["O", "4a", 0, 0.2166, 0.8281], ["O", "4a", 0, 0.4446, 0.4128]]}}, "values": {"formation_energy_eV_per_atom": -2.504, "energy_above_hull_meV_per_atom": 22, "cohesive_energy_eV_per_atom": 5.2, "band_gap_eV": 1.35, "gap_is_direct": false, "least_direct_gap_eV": 1.51, "density_g_per_cm3": 7.17, "volume_Å3_per_atom": 17.95, "magnetic_order": "none", "formation_energy_with_spin_orbit_eV_per_atom": -2.498, "band_gap_with_spin_orbit_eV": 1.3, "least_direct_gap_with_spin_orbit_eV": 1.5, "dimensions_of_bonding": 3, "is_polar": true, "nearest_neighbours_Å": {"Tl–O": 2.14, "La–O": 2.35, "Ba–O": 2.67}, "neighbours": {"Tl": "5 O (4 at 2.14 to 2.26 and 1 at 2.76 Å)", "Ba1 and Ba2": "8 O at 2.67 to 3.08 Å", "La": "6 O at 2.35 to 2.56 Å [LaO₆ octahedron, angles 80 to 100°]", "O1": "1 Tl at 2.14 Å and 4 Ba (2 at 2.70 and 2 at 2.74 Å)", "O2": "1 Tl at 2.26 Å, 1 La at 2.35 Å and 4 Ba (2 at 2.92 and 2 at 3.08 Å)", "O3": "2 La at 2.43 Å (100° apart), 1 Tl at 2.76 Å and 3 Ba (1 at 2.90 and 2 at 2.99 Å)", "O4": "2 La at 2.45 Å and 3 Ba (1 at 2.67 and 2 at 2.78 Å)", "O5": "2 Tl at 2.19 Å (116° apart), 1 La at 2.56 Å and 2 Ba at 2.92 and 2.98 Å"}, "shortest_distances_of_other_pairs_Å": {"Ba–La": 3.47, "Tl–La": 3.58, "Tl–Ba": 3.61, "Tl–Tl": 3.71, "Ba–Ba": 3.71, "La–La": 3.71}, "lowest_mixture_of_other_formulas": [{"formula": "Tl2Ba2O5", "space_group": "Pnma", "share_of_atoms": 0.5, "formation_energy_eV_per_atom": -1.769, "structure_is_from": "the Materials Project"}, {"formula": "BaLa2O4", "space_group": "Pnma", "share_of_atoms": 0.389, "formation_energy_eV_per_atom": -3.432, "structure_is_from": "the Materials Project"}, {"formula": "BaO", "space_group": "Fm-3m", "share_of_atoms": 0.111, "formation_energy_eV_per_atom": -2.759, "structure_is_from": "the Materials Project"}], "energy_above_that_mixture_meV_per_atom": 22}, "notes_on_the_results": {"notes": ["Through its 5 O, Tl shares edges with 6 Ba and 2 La, and corners with 2 Tl (Tl–O–Tl 116°), 3 Ba and 1 La. Through its 8 O, Ba1 shares faces with 3 Ba and 1 La, edges with 2 Tl, 3 Ba and 2 La, and corners with 3 Tl, 4 Ba and 2 La. Through its 8 O, Ba2 shares faces with 3 Ba, edges with 4 Tl, 3 Ba and 3 La, and corners with 4 Ba and 3 La. Through its 6 O, La shares a face with 1 Ba, edges with 2 Tl, 5 Ba and 2 La, and corners with 1 Tl and 5 Ba.", "The formation energy is relative to hcp Tl, bcc Ba, double hcp La and O₂ molecules.", "No moments survive from a start with parallel spins.", "The band gap is indirect, from a point near k = (0.49, 0.06, 0.48) to Γ. The least direct gap lies at Γ. Here k is in the reciprocal axes of the conventional cell."]}, "run_times": {"relaxation_and_ground_state": ["The learned potential PET-MAD, first guess at the structure, which DFT may not use (18 atoms): 15 s on 4 vCPUs (AMD EPYC).", "r²SCAN single point, 3 runs (18 atoms): from 13 s (20 k-points) to 50 s (144 k-points) on 4 vCPUs, summing to 85 s.", "r²SCAN relaxation (18 atoms, 24 k-points, 7 steps): 47 s on 4 vCPUs (Intel Xeon).", "r²SCAN single point with band energies (18 atoms, 24 k-points, bands at 67 k-points): 18 s on 16 vCPUs (Intel Xeon).", "r²SCAN single point with band energies, 3 runs (18 atoms, 24 k-points): from 26 s (bands at 21 k-points) to 33 s (bands at 30 k-points) on 4 vCPUs (Intel Xeon), summing to 87 s.", "r²SCAN+SOC single point with band energies (18 atoms, 20 k-points, bands at 12 k-points): 27 s on 16 vCPUs (Intel Xeon).", "Together these used 28 vCPU-minutes."]}}